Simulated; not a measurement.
{"formula": "Bi3O4Cl", "space_group": "C2/c", "property": "an insulator's quasiparticle gap, as photoemission measures it", "method": {"name": "a repeat of G₀W₀, starting from the crystal as relaxed in r²SCAN", "program": "VASP 6.6.1", "settings": {"start": "r²SCAN"}, "as_run": ["G₀W₀ was repeated only on a coarser k-mesh and with the smaller bases, with no estimate of the repeat's own error. The corrections for finer meshes and for the largest basis are our DFT code's in both results, and are unchecked."], "by_quantity": ["band gap, least direct gap: G₀W₀ from r²SCAN"], "the_first_calculation_in_general": "One step of many-body perturbation theory corrects a starting functional's band edges for screened exchange and correlation. Excitons, phonons and spin–orbit coupling, which usually lower absorption edges, are left out. Started from r²SCAN it averaged 0.1 eV above 24 simple solids' measured gaps, and started from HSE06 0.3, scattering by 0.2. From r²SCAN, shallow filled d levels left gaps too narrow, by 1.4 eV in CuCl and 0.5 in ZnO, probably partly because our basis is incomplete. Our DFT code calculates the quasiparticle levels. Our own scripts extrapolate them in plane waves and k-points, interpolate the corrections onto the crystal's denser bands, and for heavy atoms may estimate spin–orbit coupling from its effect in r²SCAN."}, "caution": "Some of these results are doubtful; see the notes after them.", "structure": {"cell": {"a": 19.452, "b": 5.692, "c": 5.73, "beta": 105.69}, "sites": [["Bi", "4e", 0, 0.704, 0.25], ["Bi", "8f", 0.1455, 0.2051, 0.4365], ["O", "8f", 0.0648, 0.4312, 0.4829], ["O", "8f", 0.0927, 0.039, 0.1082], ["Cl", "4c", 0.25, 0.25, 0]], "relaxed_in": "r²SCAN", "starting_structure": "a measured one from the Crystallography Open Database"}, "values": {"band_gap_by_G₀W₀_from_r²SCAN_in_eV": 4.01, "least_direct_gap_by_G₀W₀_from_r²SCAN_in_eV": 4.11, "excess_of_the_least_direct_gap_over_the_band_gap_by_G₀W₀_from_r²SCAN_in_eV": 0.09}, "notes_on_the_results": {"notes": ["VASP repeated G₀W₀ from r²SCAN on the ground state's structure, with its own PAW files, on 4 k-points. A band edge lies off that mesh, so the two codes are taken to differ there as they do on it. VASP also repeated the runs that extrapolate the basis, up to a cutoff of 165 eV in the screening, on a coarse mesh. The corrections for finer meshes and higher cutoffs are our DFT code's.", "Band gap by G₀W₀: 4.01 eV with VASP's runs in place of those of our DFT code, against 4.01 from our DFT code alone. The least direct gap is 4.11 eV, against 4.10.", "G₀W₀ was repeated only on a coarser k-mesh and with the smaller bases, with no estimate of the repeat's own error. The corrections for finer meshes and for the largest basis are our DFT code's in both results, and are unchecked."]}, "run_times": {"this_calculation": ["VASP, G₀W₀@r²SCAN quasiparticle energies with their ground state, 2 runs (16 atoms, 4 k-points): 12 min (800 bands, 100 eV screening cutoff) and 13 min (848 bands, 105 eV screening cutoff) on 16 vCPUs.", "VASP, G₀W₀@r²SCAN quasiparticle energies with their ground state (16 atoms, 4 k-points, 1,560 bands, 165 eV screening cutoff): 11 min on 60 vCPUs (Intel Xeon).", "Together these used 18 vCPU-hours."]}}